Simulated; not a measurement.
{"formula": "LaF3", "space_group": "P6_3/mmc", "property": "vacancy", "of": {"defect": "La vacancy", "charge": 0}, "method": {"name": "r²SCAN supercell, relaxed in a fixed cell", "program": "dft", "known_error": "In 25 pure metals the vacancy's energy was 0.3 eV from the measured one on average and up to 1.1 eV off, and five vacancies other than O's in compounds with a gap were 0.2 to 1.1 eV too low; no alloy or metallic compound was checked, and of magnetic compounds only two oxides, whose O vacancies were 0.3 and 0.9 eV too high."}, "notes": ["Only the neutral defect was calculated, though in a crystal with a gap a charged one may cost less.", "The remaining notes are on the crystal's structure and ground state.", "A real form can lie above another if it is made at high pressure or temperature. DFT can also misrank two forms, as r²SCAN puts rutile above anatase, and hcp Co above bcc.", "The gap of a halide in r²SCAN is typically 25 to 35% too narrow, by our tests."], "caution": "The crystal's structure or ground state is in some doubt; see the notes after the results.", "structure": {"cell": {"a": 4.159, "c": 7.341}, "sites": [["La", "2c", "1/3", "2/3", 0.25], ["F", "2b", 0, 0, 0.25], ["F", "4f", "1/3", "2/3", 0.58]], "relaxed_in": "r²SCAN", "starting_structure": "a calculated one from the Materials Project"}, "values": {"formation_energy_with_its_atom_put_in_its_element_eV": null, "element_as": null, "change_of_net_moment_muB": null}, "ground_state": {"method": "r²SCAN", "program": "dft", "energy_above_hull_meV_per_atom": 19, "magnetic_order": "none"}, "notes_on_the_results": {"notes": ["Its energy isn't settled. The crystal itself has a lower form, into which the defect lets it relax. With the atom put back, the supercell of 64 atoms relaxes to 13 meV per atom under the crystal, or 0.84 eV in all. There F has moved furthest, by 0.44 Å, and to within 0.1 Å the space group is Pbca. In a supercell of 64 atoms that repeats every 10.3 Å, the calculation gave 20.44 eV for the vacancy, against double hcp La (space group P6_3/mmc). The vacancy is set against the supercell relaxed without it, which lies 0.84 eV under the undistorted crystal. The cell's net moment changed by 1.00 μB. A lone vacancy's energy in this crystal may be very different, so nothing here counts as a value. A learned potential (PET-OMat) finds the crystal itself ready to distort, as DFT does, so DFT started from the undistorted crystal. There was no general search for other minima, and one may be lower. Seven further starting structures for DFT had a new bond between two of the vacancy's anions, or one anion moved into the empty site. One of the first kind gave the lowest form, though those anions moved apart again. Its lead over the other forms may include the crystal's own gain.", "The remaining notes are on the crystal's structure and ground state.", "The crystal lies 19 meV per atom above another structure of this formula, a measured one (COD 9017319) in space group P-3c1."]}, "run_times": {"this_property": ["The learned potential PET-OMat, relaxations of a supercell with a vacancy (63 atoms, 1 defect position): 64 s on 16 vCPUs (AMD EPYC).", "r²SCAN relaxation in a fixed cell, 17 runs (2×2×2 k-mesh): from 19 s (63 atoms, 7 steps) to 3.0 min (63 atoms, spin-polarised, 19 steps) on 16 vCPUs (AMD EPYC), summing to 23 min.", "r²SCAN single point, 20 runs: from 20 s to 43 s (both of those: 63 atoms, 2×2×2 k-mesh, spin-polarised) on 16 vCPUs (AMD EPYC), summing to 10 min.", "r²SCAN single point, 2 runs (8 atoms): 5 s (64 k-points) and 6 s (128 k-points) on 4 vCPUs (AMD EPYC).", "Together these used 9.3 vCPU-hours.", "Its runs, timed or not, include those on the perfect crystal, but not any shared ones behind its element's energy."]}}